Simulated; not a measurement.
{"formula": "MnTiS3", "space_group": "R-3", "property": "magnetic ordering temperature, exchange couplings and magnons", "method": {"name": "r²SCAN linear response, with a classical Monte Carlo", "program": "The DFT code and UppASD 6.0.2"}, "notes": ["The spins are turned slightly, with all the electrons free to relax, and the energy is mapped on E = −Σ J e·e over pairs of unit vectors, so a positive J favours parallel spins.", "The magnons are from linear spin-wave theory without anisotropy.", "The Curie–Weiss temperature is much rougher than an ordering temperature, and can have the wrong sign where couplings compete.", "A coupling's neighbours are the number of such pairs that an atom of its first site has, on average.", "With the same couplings, quantum spins S would have mean-field and Curie–Weiss temperatures (S + 1)/S times as large as these classical ones.", "The remaining notes are on the crystal's structure and ground state.", "r²SCAN can choose the wrong magnetic order, or give one to a crystal that really has none."], "caution": "The crystal's structure or ground state is in some doubt; see the notes after the results.", "structure": {"cell": {"a": 6.135, "c": 17.016}, "sites": [["Mn", "6c", 0, 0, 0.153], ["Ti", "6c", 0, 0, 0.3417], ["S", "18f", -0.0126, 0.3104, 0.7482]], "relaxed_in": "r²SCAN", "starting_structure": "a calculated one from the Alexandria database"}, "values": {"neel_temperature_K": 84, "mean_field_temperature_K": 106, "curie_weiss_temperature_K": -149, "model_keeps_the_order": true, "magnon_bandwidth_meV": 13, "fastest_magnon_speed_km_per_s": 8.2, "slowest_magnon_speed_km_per_s": 4.7, "mean_spins_with_what_they_induce_μB": {"Mn": 4.93}, "chief_couplings": [{"pair": "Mn–Mn", "distance_Å": 3.57, "neighbours": 3, "spins": "opposed", "J_meV": -3.54}, {"pair": "Mn–Mn", "distance_Å": 5.21, "neighbours": 1, "spins": "opposed", "J_meV": -2.02}, {"pair": "Mn–Mn", "distance_Å": 6.69, "neighbours": 6, "spins": "parallel", "J_meV": 0.32}, {"pair": "Mn–Mn", "distance_Å": 7.09, "neighbours": 3, "spins": "opposed", "J_meV": -2.85}, {"pair": "Mn–Mn", "distance_Å": 7.09, "neighbours": 3, "spins": "opposed", "J_meV": -0.2}, {"pair": "Mn–Mn", "distance_Å": 8.05, "neighbours": 6, "spins": "opposed", "J_meV": -1.89}, {"pair": "Mn–Mn", "distance_Å": 9.07, "neighbours": 6, "spins": "parallel", "J_meV": -1.29}]}, "ground_state": {"method": "r²SCAN", "program": "dft", "energy_above_hull_meV_per_atom": 37, "magnetic_order": "antiferromagnetic"}, "notes_on_the_results": {"notes": ["In this calculation it is an insulator.", "All of one atom's couplings add up to: Mn +27.4 meV. In such a sum each counts as positive where it favours this order. The model fades them out between 7 and 14 Å, and each sum is of the faded ones, though the chief couplings are given whole. In the model, parallel spins lie 33 meV per spin above this order, with the structure held.", "In the model this order is stable against every small turn, so no spiral, canting or other order lies lower.", "The response is on a k-mesh of 196 points, with a smearing of 0.05 eV.", "For Cr, Mn, Fe and Ni, r²SCAN's couplings are usually too strong (judging by Alaei et al., arXiv:2504.15764). Classical spins order too low, which partly hides that in the temperature.", "The remaining notes are on the crystal's structure and ground state.", "Without a U, the gap in r²SCAN of a compound with moments on an open d shell can be several times too narrow."]}, "run_times": {"this_property": ["r²SCAN single point (10 atoms, 98 k-points, spin-polarised, light settings): 11 s on 4 vCPUs (AMD EPYC).", "r²SCAN single point with exchange couplings (10 atoms, 196 k-points, spin-polarised): 1.8 min on 16 vCPUs (Intel Xeon).", "UppASD, classical Heisenberg Monte Carlo temperature scan with the model's ground state and spin waves (2 spins and 128 couplings per cell, supercells of some thousands of spins): 91 s on 2 vCPUs (AMD EPYC).", "Together these used 32 vCPU-minutes."]}}